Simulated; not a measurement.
{"formula": "Na5NpO6", "space_group": "C2/m", "property": "infrared spectrum", "method": {"name": "r²SCAN, from the harmonic vibrations at Γ and the Born charges", "program": "dft", "known_error": "In our tests of r²SCAN on 200 measured infrared and Raman lines of 41 crystals, half of the frequencies were within 1.6% and nine in ten within 7%, soft ones worst, but no intensity was compared with a measurement."}, "notes": ["By symmetry, the optical modes are 7Ag + 8Bg, seen in Raman spectra alone; and 7Au + 11Bu, seen in infrared spectra alone.", "Only a few kinds of bond are examined in naming a mode's motion, so it may also stretch others.", "The lines are at their harmonic, transverse frequencies. Stability away from Γ wasn't calculated. Intensities are areas, averaged over directions and for a mole of the formula as it's written. A relative one has the largest as 100, and is null where symmetry forbids the line. Brackets give the direction of the field that is absorbed. Only the main shares of the kinetic energy are given.", "The values leave out spin–orbit coupling.", "The remaining notes are on the crystal's structure and ground state.", "Where empty 5f levels set the gap, that in r²SCAN can be far narrower than a hybrid functional's, and we haven't tested it against measurement.", "With spin–orbit coupling a gap in r²SCAN is usually too narrow, so it needn't be nearer the real one than the gap without."], "caution": "Some of these results are doubtful; see the notes after them.", "structure": {"cell": {"a": 5.783, "b": 9.939, "c": 5.712, "beta": 110.32}, "sites": [["Na", "2a", 0, 0, 0], ["Na", "4g", 0, 0.3238, 0], ["Na", "4h", 0, 0.1667, 0.5], ["Np", "2d", 0, 0.5, 0.5], ["O", "4i", 0.2887, 0, 0.712], ["O", "8j", 0.2187, 0.3552, 0.7238]], "relaxed_in": "r²SCAN", "starting_structure": "a measured one from the Crystallography Open Database"}, "values": {"infrared_active_lines": 18, "strongest_line_cm-1": 519, "its_intensity_km_per_mol": 1197, "total_intensity_km_per_mol": 5118, "highest_polar_longitudinal_frequency_cm-1": 683, "lines": [{"frequency_cm-1": 59, "symmetry": "Bu (⊥ b)", "relative_intensity": 11, "raman_active": false, "kinetic_energy": "Na 90%"}, {"frequency_cm-1": 141, "symmetry": "Bu (⊥ b)", "relative_intensity": 8, "raman_active": false, "kinetic_energy": "Na 82%, Np 16%"}, {"frequency_cm-1": 156, "symmetry": "Au (∥ b)", "relative_intensity": 10, "raman_active": false, "kinetic_energy": "Na 84%"}, {"frequency_cm-1": 161, "symmetry": "Bg", "relative_intensity": null, "raman_active": true, "kinetic_energy": "Na 97%"}, {"frequency_cm-1": 183, "symmetry": "Ag", "relative_intensity": null, "raman_active": true, "kinetic_energy": "Na 97%"}, {"frequency_cm-1": 188, "symmetry": "Bg", "relative_intensity": null, "raman_active": true, "kinetic_energy": "Na 91%"}, {"frequency_cm-1": 205, "symmetry": "Bu (⊥ b)", "relative_intensity": 0, "raman_active": false, "kinetic_energy": "Na 87%"}, {"frequency_cm-1": 219, "symmetry": "Au (∥ b)", "relative_intensity": 0, "raman_active": false, "kinetic_energy": "Na 88%"}, {"frequency_cm-1": 224, "symmetry": "Bu (⊥ b)", "relative_intensity": 5, "raman_active": false, "kinetic_energy": "Na 93%"}, {"frequency_cm-1": 225, "symmetry": "Bg", "relative_intensity": null, "raman_active": true, "kinetic_energy": "Na 65%, O 35%"}, {"frequency_cm-1": 230, "symmetry": "Ag", "relative_intensity": null, "raman_active": true, "kinetic_energy": "O 75%, Na 25%", "motion": "turns NpO₆ groups"}, {"frequency_cm-1": 242, "symmetry": "Bg", "relative_intensity": null, "raman_active": true, "kinetic_energy": "O 60%, Na 40%", "motion": "turns NpO₆ groups"}, {"frequency_cm-1": 245, "symmetry": "Au (∥ b)", "relative_intensity": 14, "raman_active": false, "kinetic_energy": "Na 88%"}, {"frequency_cm-1": 250, "symmetry": "Bu (⊥ b)", "relative_intensity": 13, "raman_active": false, "kinetic_energy": "Na 83%"}, {"frequency_cm-1": 261, "symmetry": "Ag", "relative_intensity": null, "raman_active": true, "kinetic_energy": "Na 72%, O 28%"}, {"frequency_cm-1": 261, "symmetry": "Bg", "relative_intensity": null, "raman_active": true, "kinetic_energy": "Na 59%, O 41%"}, {"frequency_cm-1": 269, "symmetry": "Bu (⊥ b)", "relative_intensity": 15, "raman_active": false, "kinetic_energy": "Na 51%, O 46%"}, {"frequency_cm-1": 273, "symmetry": "Bg", "relative_intensity": null, "raman_active": true, "kinetic_energy": "O 62%, Na 38%", "motion": "turns NpO₆ groups"}, {"frequency_cm-1": 300, "symmetry": "Au (∥ b)", "relative_intensity": 0, "raman_active": false, "kinetic_energy": "O 97%", "motion": "bends NpO₆ groups"}, {"frequency_cm-1": 312, "symmetry": "Bu (⊥ b)", "relative_intensity": 1, "raman_active": false, "kinetic_energy": "O 56%, Na 40%", "motion": "bends NpO₆ groups"}, {"frequency_cm-1": 323, "symmetry": "Au (∥ b)", "relative_intensity": 0, "raman_active": false, "kinetic_energy": "O 97%", "motion": "bends NpO₆ groups"}, {"frequency_cm-1": 348, "symmetry": "Bu (⊥ b)", "relative_intensity": 25, "raman_active": false, "kinetic_energy": "O 86%", "motion": "bends NpO₆ groups"}, {"frequency_cm-1": 357, "symmetry": "Bu (⊥ b)", "relative_intensity": 21, "raman_active": false, "kinetic_energy": "O 81%", "motion": "bends NpO₆ groups"}, {"frequency_cm-1": 358, "symmetry": "Bg", "relative_intensity": null, "raman_active": true, "kinetic_energy": "O 96%", "motion": "bends NpO₆ groups"}, {"frequency_cm-1": 359, "symmetry": "Au (∥ b)", "relative_intensity": 21, "raman_active": false, "kinetic_energy": "O 85%", "motion": "bends NpO₆ groups"}, {"frequency_cm-1": 372, "symmetry": "Ag", "relative_intensity": null, "raman_active": true, "kinetic_energy": "O 97%", "motion": "bends NpO₆ groups"}, {"frequency_cm-1": 392, "symmetry": "Ag", "relative_intensity": null, "raman_active": true, "kinetic_energy": "O 100%", "motion": "bends NpO₆ groups"}, {"frequency_cm-1": 421, "symmetry": "Bg", "relative_intensity": null, "raman_active": true, "kinetic_energy": "O 95%", "motion": "stretches Np–O antisymmetrically"}, {"frequency_cm-1": 442, "symmetry": "Ag", "relative_intensity": null, "raman_active": true, "kinetic_energy": "O 97%", "motion": "stretches Np–O antisymmetrically"}, {"frequency_cm-1": 519, "symmetry": "Au (∥ b)", "relative_intensity": 100, "raman_active": false, "kinetic_energy": "O 87%", "motion": "stretches Np–O antisymmetrically"}, {"frequency_cm-1": 528, "symmetry": "Bu (⊥ b)", "relative_intensity": 96, "raman_active": false, "kinetic_energy": "O 85%", "motion": "stretches Np–O antisymmetrically"}, {"frequency_cm-1": 579, "symmetry": "Bu (⊥ b)", "relative_intensity": 87, "raman_active": false, "kinetic_energy": "O 86%", "motion": "stretches Np–O antisymmetrically"}, {"frequency_cm-1": 685, "symmetry": "Ag", "relative_intensity": null, "raman_active": true, "kinetic_energy": "O 100%", "motion": "stretches Np–O symmetrically"}]}, "ground_state": {"method": "r²SCAN", "program": "dft", "energy_above_hull_meV_per_atom": 0, "magnetic_order": "none"}, "notes_on_the_results": {"notes": ["The second strongest line, at 528 cm⁻¹, is 96% as strong as the strongest, so a small error could make them change places.", "The Born charges, as means over directions and each element's atoms, are 1.09 for Na, 4.47 for Np and −1.65 for O. A line's dipole needn't follow from the mean Born charges, since their principal values run from 0.55 to 1.48 for Na and from −3.06 to −0.87 for O."]}, "run_times": {"this_property": ["r²SCAN DFPT Γ-point phonons, permittivity and Born charges with their ground state (12 atoms, 180 k-points, 6×6×6 k-mesh for the field's response in a reduced basis, 1,440-point k-mesh for the sum of the electric susceptibility): 17 min on 16 vCPUs (Intel Xeon)."]}}